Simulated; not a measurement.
{"formula": "ZrZn3", "space_group": "P6_3/mmc", "property": "electric field gradients and quadrupole couplings", "method": {"name": "r²SCAN", "program": "dft", "known_error": "In our tests on 74 crystals, 83 quadrupole couplings of various elements lay typically 10% from the measured ones, and within 25% four times in five, though small ones can be far off."}, "notes": ["The gradients are for atoms at rest. Vzz is the tensor's principal value of largest size. A coupling is the size of eQVzz/h, for the isotope's tabulated quadrupole moment Q (Stone, IAEA, INDC(NDS)-0833, 2021)."], "caution": "Some of these results are doubtful; see the notes after them.", "values": {"sites": {"Zr": {"Vzz_1e21_V_per_m2": 4.73, "asymmetry": 0.0, "isotope": "91Zr", "quadrupole_coupling_size_MHz": 20.1, "highest_NQR_line_MHz": 6.04}, "Zn": {"Vzz_1e21_V_per_m2": 4.46, "asymmetry": 0.68, "Vzz_axis": "at right angles to c", "isotope": "67Zn", "quadrupole_coupling_size_MHz": 13.2, "highest_NQR_line_MHz": 3.67}}}, "structure": {"cell": {"a": 5.851, "c": 4.32}, "sites": [["Zr", "2c", "1/3", "2/3", 0.25], ["Zn", "6h", 0.8437, 0.6874, 0.25]], "relaxed_in": "r²SCAN", "starting_structure": "a calculated one from the Materials Project"}, "ground_state": {"method": "r²SCAN", "program": "dft", "energy_above_hull_meV_per_atom": 0, "magnetic_order": "none"}, "notes_on_the_results": {"notes": ["At Zr, a coarser mesh of k-points may change the gradient by up to a quarter, or by 0.04 × 10²¹ V/m² where it is small."]}, "run_times": {"this_property": ["r²SCAN single point with electric field gradients (8 atoms, 3,724 k-points): 11 s on 16 vCPUs (AMD EPYC).", "r²SCAN single point with electric field gradients (8 atoms, 1,815 k-points): 18 s on 4 vCPUs (AMD EPYC).", "Together these used 4.1 vCPU-minutes."]}}